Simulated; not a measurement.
{"formula": "KBe4(BO3)3", "space_group": "P2/c", "property": "elastic stiffness", "method": {"name": "r²SCAN, from the stresses under strains of about 1% with the atoms relaxed, at 0 K", "program": "dft", "known_error": "In our tests of r²SCAN on semiconductors and insulators without moments, the bulk modulus was typically 6% from the measured one (167 crystals), and the shear modulus 4%, mostly too high (57)."}, "notes": ["The constants are the independent ones, in Voigt's notation, with x along a and y in the plane of a and b.", "The first three moduli are a polycrystal's, as Hill's means of Reuss's and Voigt's bounds, and they give the sound speeds and the Debye temperature. The hydrostatic bulk modulus is a single crystal's, in the limit of zero pressure. The minimum conductivity is Cahill's estimate of what vibrations alone would carry in the same solid fully disordered, at high temperature, and isn't the crystal's.", "An elastically stable crystal can still have unstable vibrations.", "The remaining notes are on the crystal's structure and ground state.", "The gap in r²SCAN is typically 20 to 30% too narrow, by our tests."], "structure": {"cell": {"a": 6.058, "b": 4.45, "c": 11.507, "beta": 90.06}, "sites": [["K", "2e", 0, 0.2406, 0.25], ["Be", "4g", 0.2305, 0.3243, 0.5611], ["Be", "4g", 0.4798, 0.1609, 0.1271], ["B", "2f", 0.5, 0.663, 0.25], ["B", "4g", 0.1923, 0.1541, 0.9611], ["O", "2f", 0.5, 0.3528, 0.25], ["O", "4g", 0.0166, 0.2484, 0.9009], ["O", "4g", 0.287, 0.1305, 0.4415], ["O", "4g", 0.2894, 0.3224, 0.0492], ["O", "4g", 0.4002, 0.1821, 0.6617]], "relaxed_in": "r²SCAN", "starting_structure": "a measured one from the Crystallography Open Database"}, "values": {"bulk_modulus_GPa": 117, "shear_modulus_GPa": 67.3, "young_modulus_GPa": 169, "poisson_ratio": 0.26, "elastically_stable": true, "elastic_constants_GPa": {"C11": 174, "C12": 59.4, "C13": 97.9, "C22": 327, "C23": 72.5, "C33": 185, "C44": 80.8, "C55": 63.1, "C66": 74.7, "C15": 36.9, "C25": 6.8, "C35": 38.2, "C46": 25.0}, "density_g_per_cm3": 2.69, "hydrostatic_bulk_modulus_GPa": 107, "bulk_modulus_bounds_GPa": [107, 127], "shear_modulus_bounds_GPa": [60.5, 74.1], "universal_anisotropy_index": 1.3, "bulk_over_shear_modulus": 1.74, "young_moduli_along_x_y_z_GPa": [115, 292, 118], "linear_compressibilities_along_x_y_z_per_TPa": [4.23, 1.61, 3.54], "longitudinal_sound_speed_km_per_s": 8.76, "transverse_sound_speed_km_per_s": 5.0, "mean_sound_speed_km_per_s": 5.56, "debye_temperature_K": 791, "minimum_lattice_thermal_conductivity_W_per_m_K": 2.4}, "ground_state": {"method": "r²SCAN", "program": "dft", "energy_above_hull_meV_per_atom": 0, "magnetic_order": "none"}, "run_times": {"this_property": ["r²SCAN relaxation in a fixed cell for the elastic constants, 9 runs (34 atoms, 60 k-points): from 9 s (2 steps) to 26 s (5 steps) on 16 vCPUs (AMD EPYC), summing to 2.7 min."]}}